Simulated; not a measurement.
{"series": "Protons in whole cells of amorphous In–Ga–Zn oxides in which Zn is 5/6 of the cations", "what_changes": "how much of the rest is Ga, in place of In, and the rate of cooling where the members' names differ in it", "about": "These values are gathered from the members' own records, and the series may have further members that aren't given here. A pair of members is compared in the methods that have both. The methods disagree on it if two put it in opposite orders, each by more than any stated margin, and it's otherwise too close to tell if one is within that margin. Signs are counted likewise. A percentage is null where the mean size is within the margin. Agreement between methods doesn't show that they're right.", "quantities": [{"quantity": "the mean over cells of the level (+1/−1) between a cell's lowest forms, with H⁻ alone at −1, from the conduction edge, in eV", "methods_and_checks": ["Plane-wave PAW DFT, in periodic amorphous cells of about 72 metal atoms that a learned potential quenched and r²SCAN relaxed. r²SCAN found the structures, and the hybrids are single points there. DD-PBE0 has 1/ε∞ of exact exchange, and HISS is a double range-separated hybrid. \"HSE06, relaxed\" is no single point, but has each structure converged again in HSE06. The hybrids ran only at each cell's weightiest sites and saddles, of which there are mostly 10 to 25. The film wasn't annealed about the proton. At −1, H may be H⁻ on metal, or a hydroxyl beside two electrons that metals trap, which in In–Ga–Zn oxides is usually the lower. The methods share their cells, so they can agree on a difference that is only the cells' scatter, and the margin is only about one standard error of a difference. A formation energy has the Fermi level at the same method's conduction edge, with the atoms at rest, counts O from ½O₂ and H from ½H₂, and has Kumagai and Oba's correction for a charge's images, as the mean over the cell's converged structures at that charge. The level is the Fermi level at which the lowest forms that were found at the two charges tie, wherever they lie in the cell. It's counted from that edge, so one in the gap is negative. We found no measured thermodynamic level or formation energy of this defect in an amorphous film, so those and their trends with composition are unchecked. r²SCAN and HSE06 make H a shallow donor in crystalline ZnO, In₂O₃ and β-Ga₂O₃, as H or muonium is observed to be, while DD-PBE0 and HISS put its (+1/−1) level 0.3 eV under β-Ga₂O₃'s conduction edge. In dense amorphous InGaZnO₄ each method makes the lowest H⁺ stabler than the lowest H⁻ up to the conduction edge, in all eight cells, and in HSE06 no neutral atom was stable at any of 58 sites, as measured carriers and muons imply. A hydroxyl beside two trapped electrons, which was searched after that check, is stabler than the cell's lowest H⁺ at the edge in one of them in DD-PBE0 and HISS, and in none in r²SCAN or HSE06. With no bar set, H⁻'s filled level there (at the 50 or so sites where it stood out from the valence band) was on average 27% shallower in HSE06 than a measured state that grows with H but may be OH's, and 3 to 6% deeper in HISS and DD-PBE0. Five of hydrogen's harmonic wavenumbers in crystalline ZnO and In₂O₃ were 5.3% from measured ones in r²SCAN (root mean square, with the stretches' anharmonicity taken out), which just misses our bar of 5%. HSE06's gap of amorphous InGaZnO₄ is 21% under measured ones, and DD-PBE0's and HISS's are 8 to 9% over."], "members": [{"member": "In:Ga:Zn = 1:0:5, cooled at 30 K/ps", "note": "6 cells have it, and the standard error is about 0.08.", "r²SCAN": 1.09, "HSE06": 0.92, "DD-PBE0": 0.6, "HISS": 0.55, "HSE06, relaxed": 0.89}, {"member": "In:Ga:Zn = 0:1:5, cooled at 30 K/ps", "note": "7 cells have it, and the standard error is about 0.05.", "r²SCAN": 0.78, "HSE06": 0.56, "DD-PBE0": 0.11, "HISS": 0.21, "HSE06, relaxed": 0.54}], "agreement": {"margin": 0.11, "all methods": {"on_each_member's_sign": {"agree": 1, "disagree": 0, "too_close_to_tell": 1}, "on_each_pair's_order": {"agree": 1, "disagree": 0}}, "HSE06 against r²SCAN": {"on_each_member's_sign": {"agree": 2, "disagree": 0}, "on_each_pair's_order": {"agree": 1, "disagree": 0}, "mean_difference": -0.195, "mean_absolute_difference_as_percent_of_the_mean_size": 20.9, "mean_absolute_difference_in_changes_between_members_as_percent_of_their_mean_size": 16.1}, "DD-PBE0 against r²SCAN": {"on_each_member's_sign": {"agree": 1, "disagree": 0, "too_close_to_tell": 1}, "on_each_pair's_order": {"agree": 1, "disagree": 0}, "mean_difference": -0.58, "mean_absolute_difference_as_percent_of_the_mean_size": 62.0, "mean_absolute_difference_in_changes_between_members_as_percent_of_their_mean_size": 58.1}, "HISS against r²SCAN": {"on_each_member's_sign": {"agree": 2, "disagree": 0}, "on_each_pair's_order": {"agree": 1, "disagree": 0}, "mean_difference": -0.555, "mean_absolute_difference_as_percent_of_the_mean_size": 59.4, "mean_absolute_difference_in_changes_between_members_as_percent_of_their_mean_size": 9.7}, "HSE06, relaxed against r²SCAN": {"on_each_member's_sign": {"agree": 2, "disagree": 0}, "on_each_pair's_order": {"agree": 1, "disagree": 0}, "mean_difference": -0.22, "mean_absolute_difference_as_percent_of_the_mean_size": 23.5, "mean_absolute_difference_in_changes_between_members_as_percent_of_their_mean_size": 12.9}}}, {"quantity": "the mean over cells of the level (+1/−1) between a cell's lowest forms, with the lower of H⁻ and a hydroxyl beside two trapped electrons, from the conduction edge, in eV", "methods_and_checks": ["Plane-wave PAW DFT, in periodic amorphous cells of about 72 metal atoms that a learned potential quenched and r²SCAN relaxed. r²SCAN found the structures, and the hybrids are single points there. DD-PBE0 has 1/ε∞ of exact exchange, and HISS is a double range-separated hybrid. \"HSE06, relaxed\" is no single point, but has each structure converged again in HSE06. The hybrids ran only at each cell's weightiest sites and saddles, of which there are mostly 10 to 25. The film wasn't annealed about the proton. At −1, H may be H⁻ on metal, or a hydroxyl beside two electrons that metals trap, which in In–Ga–Zn oxides is usually the lower. The methods share their cells, so they can agree on a difference that is only the cells' scatter, and the margin is only about one standard error of a difference. A formation energy has the Fermi level at the same method's conduction edge, with the atoms at rest, counts O from ½O₂ and H from ½H₂, and has Kumagai and Oba's correction for a charge's images, as the mean over the cell's converged structures at that charge. The level is the Fermi level at which the lowest forms that were found at the two charges tie, wherever they lie in the cell. It's counted from that edge, so one in the gap is negative. At −1, H was also searched throughout the cell as a hydroxyl beside two electrons that metals trap, mostly by drawing two metals together as the O between them made way. That search was at (¼, ¼, ¼), and passed over any form whose undoing left the glass itself lower. Each such form has its own correction for images. It had no hops, so how fast it arises is unknown. We found no measured thermodynamic level or formation energy of this defect in an amorphous film, so those and their trends with composition are unchecked. r²SCAN and HSE06 make H a shallow donor in crystalline ZnO, In₂O₃ and β-Ga₂O₃, as H or muonium is observed to be, while DD-PBE0 and HISS put its (+1/−1) level 0.3 eV under β-Ga₂O₃'s conduction edge. In dense amorphous InGaZnO₄ each method makes the lowest H⁺ stabler than the lowest H⁻ up to the conduction edge, in all eight cells, and in HSE06 no neutral atom was stable at any of 58 sites, as measured carriers and muons imply. A hydroxyl beside two trapped electrons, which was searched after that check, is stabler than the cell's lowest H⁺ at the edge in one of them in DD-PBE0 and HISS, and in none in r²SCAN or HSE06. With no bar set, H⁻'s filled level there (at the 50 or so sites where it stood out from the valence band) was on average 27% shallower in HSE06 than a measured state that grows with H but may be OH's, and 3 to 6% deeper in HISS and DD-PBE0. Five of hydrogen's harmonic wavenumbers in crystalline ZnO and In₂O₃ were 5.3% from measured ones in r²SCAN (root mean square, with the stretches' anharmonicity taken out), which just misses our bar of 5%. HSE06's gap of amorphous InGaZnO₄ is 21% under measured ones, and DD-PBE0's and HISS's are 8 to 9% over."], "members": [{"member": "In:Ga:Zn = 1:0:5, cooled at 30 K/ps", "note": "6 cells have it, and the standard error is about 0.10. In 5 of those cells it rests on a trap that is shallow in r²SCAN, and half or more of such forms ionised in a larger cell.", "r²SCAN": 0.96, "HSE06": 0.78, "DD-PBE0": 0.47, "HISS": 0.48, "HSE06, relaxed": 0.76}, {"member": "In:Ga:Zn = 0:1:5, cooled at 30 K/ps", "note": "7 cells have it, and the standard error is about 0.03. In 2 of those cells it rests on a trap that is shallow in r²SCAN, and half or more of such forms ionised in a larger cell.", "r²SCAN": 0.61, "HSE06": 0.41, "DD-PBE0": -0.02, "HISS": 0.15, "HSE06, relaxed": 0.39}], "agreement": {"margin": 0.14, "all methods": {"on_each_member's_sign": {"agree": 1, "disagree": 0, "too_close_to_tell": 1}, "on_each_pair's_order": {"agree": 1, "disagree": 0}}, "HSE06 against r²SCAN": {"on_each_member's_sign": {"agree": 2, "disagree": 0}, "on_each_pair's_order": {"agree": 1, "disagree": 0}, "mean_difference": -0.19, "mean_absolute_difference_as_percent_of_the_mean_size": 24.2, "mean_absolute_difference_in_changes_between_members_as_percent_of_their_mean_size": 5.7}, "DD-PBE0 against r²SCAN": {"on_each_member's_sign": {"agree": 1, "disagree": 0, "too_close_to_tell": 1}, "on_each_pair's_order": {"agree": 1, "disagree": 0}, "mean_difference": -0.56, "mean_absolute_difference_as_percent_of_the_mean_size": 71.3, "mean_absolute_difference_in_changes_between_members_as_percent_of_their_mean_size": 40.0}, "HISS against r²SCAN": {"on_each_member's_sign": {"agree": 2, "disagree": 0}, "on_each_pair's_order": {"agree": 1, "disagree": 0}, "mean_difference": -0.47, "mean_absolute_difference_as_percent_of_the_mean_size": 59.9, "mean_absolute_difference_in_changes_between_members_as_percent_of_their_mean_size": 5.7}, "HSE06, relaxed against r²SCAN": {"on_each_member's_sign": {"agree": 2, "disagree": 0}, "on_each_pair's_order": {"agree": 1, "disagree": 0}, "mean_difference": -0.21, "mean_absolute_difference_as_percent_of_the_mean_size": 26.8, "mean_absolute_difference_in_changes_between_members_as_percent_of_their_mean_size": 5.7}}}, {"quantity": "the mean over cells of a cell's lowest formation energy at charge +1, with the Fermi level at the conduction edge, in eV", "methods_and_checks": ["Plane-wave PAW DFT, in periodic amorphous cells of about 72 metal atoms that a learned potential quenched and r²SCAN relaxed. r²SCAN found the structures, and the hybrids are single points there. DD-PBE0 has 1/ε∞ of exact exchange, and HISS is a double range-separated hybrid. \"HSE06, relaxed\" is no single point, but has each structure converged again in HSE06. The hybrids ran only at each cell's weightiest sites and saddles, of which there are mostly 10 to 25. The film wasn't annealed about the proton. At −1, H may be H⁻ on metal, or a hydroxyl beside two electrons that metals trap, which in In–Ga–Zn oxides is usually the lower. The methods share their cells, so they can agree on a difference that is only the cells' scatter, and the margin is only about one standard error of a difference. A formation energy has the Fermi level at the same method's conduction edge, with the atoms at rest, counts O from ½O₂ and H from ½H₂, and has Kumagai and Oba's correction for a charge's images, as the mean over the cell's converged structures at that charge. The level is the Fermi level at which the lowest forms that were found at the two charges tie, wherever they lie in the cell. It's counted from that edge, so one in the gap is negative. We found no measured thermodynamic level or formation energy of this defect in an amorphous film, so those and their trends with composition are unchecked. r²SCAN and HSE06 make H a shallow donor in crystalline ZnO, In₂O₃ and β-Ga₂O₃, as H or muonium is observed to be, while DD-PBE0 and HISS put its (+1/−1) level 0.3 eV under β-Ga₂O₃'s conduction edge. In dense amorphous InGaZnO₄ each method makes the lowest H⁺ stabler than the lowest H⁻ up to the conduction edge, in all eight cells, and in HSE06 no neutral atom was stable at any of 58 sites, as measured carriers and muons imply. A hydroxyl beside two trapped electrons, which was searched after that check, is stabler than the cell's lowest H⁺ at the edge in one of them in DD-PBE0 and HISS, and in none in r²SCAN or HSE06. With no bar set, H⁻'s filled level there (at the 50 or so sites where it stood out from the valence band) was on average 27% shallower in HSE06 than a measured state that grows with H but may be OH's, and 3 to 6% deeper in HISS and DD-PBE0. Five of hydrogen's harmonic wavenumbers in crystalline ZnO and In₂O₃ were 5.3% from measured ones in r²SCAN (root mean square, with the stretches' anharmonicity taken out), which just misses our bar of 5%. HSE06's gap of amorphous InGaZnO₄ is 21% under measured ones, and DD-PBE0's and HISS's are 8 to 9% over."], "members": [{"member": "In:Ga:Zn = 1:0:5, cooled at 30 K/ps", "note": "6 cells have it, and the standard error is about 0.05.", "r²SCAN": -1.3, "HSE06": -1.13, "DD-PBE0": -0.82, "HISS": -0.87, "HSE06, relaxed": -1.11}, {"member": "In:Ga:Zn = 0:1:5, cooled at 30 K/ps", "note": "7 cells have it, and the standard error is about 0.07.", "r²SCAN": -1.09, "HSE06": -0.89, "DD-PBE0": -0.47, "HISS": -0.64, "HSE06, relaxed": -0.87}], "agreement": {"margin": 0.1, "all methods": {"on_each_member's_sign": {"agree": 2, "disagree": 0}, "on_each_pair's_order": {"agree": 1, "disagree": 0}}, "HSE06 against r²SCAN": {"on_each_member's_sign": {"agree": 2, "disagree": 0}, "on_each_pair's_order": {"agree": 1, "disagree": 0}, "mean_difference": 0.185, "mean_absolute_difference_as_percent_of_the_mean_size": 15.5, "mean_absolute_difference_in_changes_between_members_as_percent_of_their_mean_size": 14.3}, "DD-PBE0 against r²SCAN": {"on_each_member's_sign": {"agree": 2, "disagree": 0}, "on_each_pair's_order": {"agree": 1, "disagree": 0}, "mean_difference": 0.55, "mean_absolute_difference_as_percent_of_the_mean_size": 46.0, "mean_absolute_difference_in_changes_between_members_as_percent_of_their_mean_size": 66.7}, "HISS against r²SCAN": {"on_each_member's_sign": {"agree": 2, "disagree": 0}, "on_each_pair's_order": {"agree": 1, "disagree": 0}, "mean_difference": 0.44, "mean_absolute_difference_as_percent_of_the_mean_size": 36.8, "mean_absolute_difference_in_changes_between_members_as_percent_of_their_mean_size": 9.5}, "HSE06, relaxed against r²SCAN": {"on_each_member's_sign": {"agree": 2, "disagree": 0}, "on_each_pair's_order": {"agree": 1, "disagree": 0}, "mean_difference": 0.205, "mean_absolute_difference_as_percent_of_the_mean_size": 17.2, "mean_absolute_difference_in_changes_between_members_as_percent_of_their_mean_size": 14.3}}}, {"quantity": "the mean over cells of a cell's lowest formation energy at charge −1 as H⁻, with the Fermi level at the conduction edge, in eV", "methods_and_checks": ["Plane-wave PAW DFT, in periodic amorphous cells of about 72 metal atoms that a learned potential quenched and r²SCAN relaxed. r²SCAN found the structures, and the hybrids are single points there. DD-PBE0 has 1/ε∞ of exact exchange, and HISS is a double range-separated hybrid. \"HSE06, relaxed\" is no single point, but has each structure converged again in HSE06. The hybrids ran only at each cell's weightiest sites and saddles, of which there are mostly 10 to 25. The film wasn't annealed about the proton. At −1, H may be H⁻ on metal, or a hydroxyl beside two electrons that metals trap, which in In–Ga–Zn oxides is usually the lower. The methods share their cells, so they can agree on a difference that is only the cells' scatter, and the margin is only about one standard error of a difference. A formation energy has the Fermi level at the same method's conduction edge, with the atoms at rest, counts O from ½O₂ and H from ½H₂, and has Kumagai and Oba's correction for a charge's images, as the mean over the cell's converged structures at that charge. The level is the Fermi level at which the lowest forms that were found at the two charges tie, wherever they lie in the cell. It's counted from that edge, so one in the gap is negative. We found no measured thermodynamic level or formation energy of this defect in an amorphous film, so those and their trends with composition are unchecked. r²SCAN and HSE06 make H a shallow donor in crystalline ZnO, In₂O₃ and β-Ga₂O₃, as H or muonium is observed to be, while DD-PBE0 and HISS put its (+1/−1) level 0.3 eV under β-Ga₂O₃'s conduction edge. In dense amorphous InGaZnO₄ each method makes the lowest H⁺ stabler than the lowest H⁻ up to the conduction edge, in all eight cells, and in HSE06 no neutral atom was stable at any of 58 sites, as measured carriers and muons imply. A hydroxyl beside two trapped electrons, which was searched after that check, is stabler than the cell's lowest H⁺ at the edge in one of them in DD-PBE0 and HISS, and in none in r²SCAN or HSE06. With no bar set, H⁻'s filled level there (at the 50 or so sites where it stood out from the valence band) was on average 27% shallower in HSE06 than a measured state that grows with H but may be OH's, and 3 to 6% deeper in HISS and DD-PBE0. Five of hydrogen's harmonic wavenumbers in crystalline ZnO and In₂O₃ were 5.3% from measured ones in r²SCAN (root mean square, with the stretches' anharmonicity taken out), which just misses our bar of 5%. HSE06's gap of amorphous InGaZnO₄ is 21% under measured ones, and DD-PBE0's and HISS's are 8 to 9% over."], "members": [{"member": "In:Ga:Zn = 1:0:5, cooled at 30 K/ps", "note": "6 cells have it, and the standard error is about 0.13.", "r²SCAN": 0.88, "HSE06": 0.7, "DD-PBE0": 0.37, "HISS": 0.22, "HSE06, relaxed": 0.68}, {"member": "In:Ga:Zn = 0:1:5, cooled at 30 K/ps", "note": "7 cells have it, and the standard error is about 0.10.", "r²SCAN": 0.46, "HSE06": 0.23, "DD-PBE0": -0.25, "HISS": -0.21, "HSE06, relaxed": 0.22}], "agreement": {"margin": 0.18, "all methods": {"on_each_member's_sign": {"agree": 1, "disagree": 1}, "on_each_pair's_order": {"agree": 1, "disagree": 0}}, "HSE06 against r²SCAN": {"on_each_member's_sign": {"agree": 2, "disagree": 0}, "on_each_pair's_order": {"agree": 1, "disagree": 0}, "mean_difference": -0.205, "mean_absolute_difference_as_percent_of_the_mean_size": 30.6, "mean_absolute_difference_in_changes_between_members_as_percent_of_their_mean_size": 11.9}, "DD-PBE0 against r²SCAN": {"on_each_member's_sign": {"agree": 1, "disagree": 1}, "on_each_pair's_order": {"agree": 1, "disagree": 0}, "mean_difference": -0.61, "mean_absolute_difference_as_percent_of_the_mean_size": 91.0, "mean_absolute_difference_in_changes_between_members_as_percent_of_their_mean_size": 47.6}, "HISS against r²SCAN": {"on_each_member's_sign": {"agree": 1, "disagree": 1}, "on_each_pair's_order": {"agree": 1, "disagree": 0}, "mean_difference": -0.665, "mean_absolute_difference_as_percent_of_the_mean_size": 99.3, "mean_absolute_difference_in_changes_between_members_as_percent_of_their_mean_size": 2.4}, "HSE06, relaxed against r²SCAN": {"on_each_member's_sign": {"agree": 2, "disagree": 0}, "on_each_pair's_order": {"agree": 1, "disagree": 0}, "mean_difference": -0.22, "mean_absolute_difference_as_percent_of_the_mean_size": 32.8, "mean_absolute_difference_in_changes_between_members_as_percent_of_their_mean_size": 9.5}}}, {"quantity": "the mean over cells of the long-range barrier at charge +1, in eV", "methods_and_checks": ["Plane-wave PAW DFT, in periodic amorphous cells of about 72 metal atoms that a learned potential quenched and r²SCAN relaxed. r²SCAN found the structures, and the hybrids are single points there. DD-PBE0 has 1/ε∞ of exact exchange, and HISS is a double range-separated hybrid. \"HSE06, relaxed\" is no single point, but has each structure converged again in HSE06. The hybrids ran only at each cell's weightiest sites and saddles, of which there are mostly 10 to 25. The film wasn't annealed about the proton. At −1, H may be H⁻ on metal, or a hydroxyl beside two electrons that metals trap, which in In–Ga–Zn oxides is usually the lower. The methods share their cells, so they can agree on a difference that is only the cells' scatter, and the margin is only about one standard error of a difference. D is the diffusivity of one defect of charge +1 on a cell's network of hops, and the barrier is that of the lowest way across it. D at the edge is for the Fermi level at the conduction edge, if the proton freely becomes the cell's lowest hydride or, where that was searched, its lowest hydroxyl beside two trapped electrons, which are assumed not to move. It counts H's own three modes in each. A hydride can in fact hop, which may raise it by several decades where the (+1/−1) level is in the gap, while a lower form at −1 would lower it. For H⁺ in crystalline In₂O₃, HSE06's diffusivity at 450 °C was 6 times the measured one, within our bar of 30 times, but its activation energy was 44% (0.21 eV) too high, which misses our bar of 25%. In amorphous InGaZnO₄, HSE06's diffusivity (a geometric mean of eight cells) was off from four measured ones by a factor of 12 (from the logarithms' root mean square), within the bar of 30, being about 12 times too low at 100 °C and 19 times too high at 400. Its activation energy was 54% (0.44 eV) over the slope through those four, which misses the bar of 25%, and the other methods' were 46 to 68% over. The search was widened after the first comparison, in which HSE06 had a factor of 14 and 61%. The four are from one study, by way of a later paper's figure, of films rich in H whose ratio we took to be 1:1:1, and don't lie on one line: deuterium's slope up to 200 °C is 0.89 eV, and H's from 300 °C is 1.29. In crystalline ZnO, where we set no bar as measured slopes disagree, HSE06's diffusivity at 300 °C was about 85 times two measured ones, which traps may lower. Models of films' anneals and transistors' drift that were built on like calculations have missed their tests against measurements."], "members": [{"member": "In:Ga:Zn = 1:0:5, cooled at 30 K/ps", "note": "6 cells have it, and the standard error is about 0.05.", "r²SCAN": 1.16, "HSE06": 1.2, "DD-PBE0": 1.2, "HISS": 1.28, "HSE06, relaxed": 1.2}, {"member": "In:Ga:Zn = 0:1:5, cooled at 30 K/ps", "note": "7 cells have it, and the standard error is about 0.09.", "r²SCAN": 1.25, "HSE06": 1.32, "DD-PBE0": 1.35, "HISS": 1.46, "HSE06, relaxed": 1.32}], "agreement": {"margin": 0.13, "all methods": {"on_each_member's_sign": {"agree": 2, "disagree": 0}, "on_each_pair's_order": {"agree": 0, "disagree": 0, "too_close_to_tell": 1}}, "HSE06 against r²SCAN": {"on_each_member's_sign": {"agree": 2, "disagree": 0}, "on_each_pair's_order": {"agree": 0, "disagree": 0, "too_close_to_tell": 1}, "mean_difference": 0.055, "mean_absolute_difference_as_percent_of_the_mean_size": 4.6, "mean_absolute_difference_in_changes_between_members_as_percent_of_their_mean_size": null}, "DD-PBE0 against r²SCAN": {"on_each_member's_sign": {"agree": 2, "disagree": 0}, "on_each_pair's_order": {"agree": 0, "disagree": 0, "too_close_to_tell": 1}, "mean_difference": 0.07, "mean_absolute_difference_as_percent_of_the_mean_size": 5.8, "mean_absolute_difference_in_changes_between_members_as_percent_of_their_mean_size": null}, "HISS against r²SCAN": {"on_each_member's_sign": {"agree": 2, "disagree": 0}, "on_each_pair's_order": {"agree": 0, "disagree": 0, "too_close_to_tell": 1}, "mean_difference": 0.165, "mean_absolute_difference_as_percent_of_the_mean_size": 13.7, "mean_absolute_difference_in_changes_between_members_as_percent_of_their_mean_size": null}, "HSE06, relaxed against r²SCAN": {"on_each_member's_sign": {"agree": 2, "disagree": 0}, "on_each_pair's_order": {"agree": 0, "disagree": 0, "too_close_to_tell": 1}, "mean_difference": 0.055, "mean_absolute_difference_as_percent_of_the_mean_size": 4.6, "mean_absolute_difference_in_changes_between_members_as_percent_of_their_mean_size": null}}}, {"quantity": "the mean over cells of the formation energy at charge +1 at the top of the lowest way of hops across a cell, with the Fermi level at the conduction edge, in eV", "methods_and_checks": ["Plane-wave PAW DFT, in periodic amorphous cells of about 72 metal atoms that a learned potential quenched and r²SCAN relaxed. r²SCAN found the structures, and the hybrids are single points there. DD-PBE0 has 1/ε∞ of exact exchange, and HISS is a double range-separated hybrid. \"HSE06, relaxed\" is no single point, but has each structure converged again in HSE06. The hybrids ran only at each cell's weightiest sites and saddles, of which there are mostly 10 to 25. The film wasn't annealed about the proton. At −1, H may be H⁻ on metal, or a hydroxyl beside two electrons that metals trap, which in In–Ga–Zn oxides is usually the lower. The methods share their cells, so they can agree on a difference that is only the cells' scatter, and the margin is only about one standard error of a difference. A formation energy has the Fermi level at the same method's conduction edge, with the atoms at rest, counts O from ½O₂ and H from ½H₂, and has Kumagai and Oba's correction for a charge's images, as the mean over the cell's converged structures at that charge. The level is the Fermi level at which the lowest forms that were found at the two charges tie, wherever they lie in the cell. It's counted from that edge, so one in the gap is negative. For H⁺ in crystalline In₂O₃, HSE06's diffusivity at 450 °C was 6 times the measured one, within our bar of 30 times, but its activation energy was 44% (0.21 eV) too high, which misses our bar of 25%. In amorphous InGaZnO₄, HSE06's diffusivity (a geometric mean of eight cells) was off from four measured ones by a factor of 12 (from the logarithms' root mean square), within the bar of 30, being about 12 times too low at 100 °C and 19 times too high at 400. Its activation energy was 54% (0.44 eV) over the slope through those four, which misses the bar of 25%, and the other methods' were 46 to 68% over. The search was widened after the first comparison, in which HSE06 had a factor of 14 and 61%. The four are from one study, by way of a later paper's figure, of films rich in H whose ratio we took to be 1:1:1, and don't lie on one line: deuterium's slope up to 200 °C is 0.89 eV, and H's from 300 °C is 1.29. In crystalline ZnO, where we set no bar as measured slopes disagree, HSE06's diffusivity at 300 °C was about 85 times two measured ones, which traps may lower. Models of films' anneals and transistors' drift that were built on like calculations have missed their tests against measurements."], "members": [{"member": "In:Ga:Zn = 1:0:5, cooled at 30 K/ps", "note": "6 cells have it, and the standard error is about 0.04.", "r²SCAN": -0.13, "HSE06": 0.07, "DD-PBE0": 0.38, "HISS": 0.41, "HSE06, relaxed": 0.09}, {"member": "In:Ga:Zn = 0:1:5, cooled at 30 K/ps", "note": "7 cells have it, and the standard error is about 0.03.", "r²SCAN": 0.16, "HSE06": 0.43, "DD-PBE0": 0.88, "HISS": 0.82, "HSE06, relaxed": 0.45}], "agreement": {"margin": 0.06, "all methods": {"on_each_member's_sign": {"agree": 1, "disagree": 1}, "on_each_pair's_order": {"agree": 1, "disagree": 0}}, "HSE06 against r²SCAN": {"on_each_member's_sign": {"agree": 1, "disagree": 1}, "on_each_pair's_order": {"agree": 1, "disagree": 0}, "mean_difference": 0.235, "mean_absolute_difference_as_percent_of_the_mean_size": 162.1, "mean_absolute_difference_in_changes_between_members_as_percent_of_their_mean_size": 24.1}, "DD-PBE0 against r²SCAN": {"on_each_member's_sign": {"agree": 1, "disagree": 1}, "on_each_pair's_order": {"agree": 1, "disagree": 0}, "mean_difference": 0.615, "mean_absolute_difference_as_percent_of_the_mean_size": 424.1, "mean_absolute_difference_in_changes_between_members_as_percent_of_their_mean_size": 72.4}, "HISS against r²SCAN": {"on_each_member's_sign": {"agree": 1, "disagree": 1}, "on_each_pair's_order": {"agree": 1, "disagree": 0}, "mean_difference": 0.6, "mean_absolute_difference_as_percent_of_the_mean_size": 413.8, "mean_absolute_difference_in_changes_between_members_as_percent_of_their_mean_size": 41.4}, "HSE06, relaxed against r²SCAN": {"on_each_member's_sign": {"agree": 1, "disagree": 1}, "on_each_pair's_order": {"agree": 1, "disagree": 0}, "mean_difference": 0.255, "mean_absolute_difference_as_percent_of_the_mean_size": 175.9, "mean_absolute_difference_in_changes_between_members_as_percent_of_their_mean_size": 24.1}}}, {"quantity": "the mean over cells of log10 of D, in cm²/s, at 300 °C", "methods_and_checks": ["Plane-wave PAW DFT, in periodic amorphous cells of about 72 metal atoms that a learned potential quenched and r²SCAN relaxed. r²SCAN found the structures, and the hybrids are single points there. DD-PBE0 has 1/ε∞ of exact exchange, and HISS is a double range-separated hybrid. \"HSE06, relaxed\" is no single point, but has each structure converged again in HSE06. The hybrids ran only at each cell's weightiest sites and saddles, of which there are mostly 10 to 25. The film wasn't annealed about the proton. At −1, H may be H⁻ on metal, or a hydroxyl beside two electrons that metals trap, which in In–Ga–Zn oxides is usually the lower. The methods share their cells, so they can agree on a difference that is only the cells' scatter, and the margin is only about one standard error of a difference. D is the diffusivity of one defect of charge +1 on a cell's network of hops, and the barrier is that of the lowest way across it. D at the edge is for the Fermi level at the conduction edge, if the proton freely becomes the cell's lowest hydride or, where that was searched, its lowest hydroxyl beside two trapped electrons, which are assumed not to move. It counts H's own three modes in each. A hydride can in fact hop, which may raise it by several decades where the (+1/−1) level is in the gap, while a lower form at −1 would lower it. For H⁺ in crystalline In₂O₃, HSE06's diffusivity at 450 °C was 6 times the measured one, within our bar of 30 times, but its activation energy was 44% (0.21 eV) too high, which misses our bar of 25%. In amorphous InGaZnO₄, HSE06's diffusivity (a geometric mean of eight cells) was off from four measured ones by a factor of 12 (from the logarithms' root mean square), within the bar of 30, being about 12 times too low at 100 °C and 19 times too high at 400. Its activation energy was 54% (0.44 eV) over the slope through those four, which misses the bar of 25%, and the other methods' were 46 to 68% over. The search was widened after the first comparison, in which HSE06 had a factor of 14 and 61%. The four are from one study, by way of a later paper's figure, of films rich in H whose ratio we took to be 1:1:1, and don't lie on one line: deuterium's slope up to 200 °C is 0.89 eV, and H's from 300 °C is 1.29. In crystalline ZnO, where we set no bar as measured slopes disagree, HSE06's diffusivity at 300 °C was about 85 times two measured ones, which traps may lower. Models of films' anneals and transistors' drift that were built on like calculations have missed their tests against measurements."], "members": [{"member": "In:Ga:Zn = 1:0:5, cooled at 30 K/ps", "note": "6 cells have it, and the standard error is about 0.4.", "r²SCAN": -11.0, "HSE06": -11.3, "DD-PBE0": -11.4, "HISS": -11.8, "HSE06, relaxed": -11.3}, {"member": "In:Ga:Zn = 0:1:5, cooled at 30 K/ps", "note": "7 cells have it, and the standard error is about 0.6.", "r²SCAN": -11.7, "HSE06": -12.3, "DD-PBE0": -12.6, "HISS": -13.2, "HSE06, relaxed": -12.3}], "agreement": {"margin": 0.89, "all methods": {"on_each_member's_sign": {"agree": 2, "disagree": 0}, "on_each_pair's_order": {"agree": 0, "disagree": 0, "too_close_to_tell": 1}}, "HSE06 against r²SCAN": {"on_each_member's_sign": {"agree": 2, "disagree": 0}, "on_each_pair's_order": {"agree": 0, "disagree": 0, "too_close_to_tell": 1}, "mean_difference": -0.45, "mean_absolute_difference_as_percent_of_the_mean_size": 4.0, "mean_absolute_difference_in_changes_between_members_as_percent_of_their_mean_size": null}, "DD-PBE0 against r²SCAN": {"on_each_member's_sign": {"agree": 2, "disagree": 0}, "on_each_pair's_order": {"agree": 0, "disagree": 0, "too_close_to_tell": 1}, "mean_difference": -0.65, "mean_absolute_difference_as_percent_of_the_mean_size": 5.7, "mean_absolute_difference_in_changes_between_members_as_percent_of_their_mean_size": null}, "HISS against r²SCAN": {"on_each_member's_sign": {"agree": 2, "disagree": 0}, "on_each_pair's_order": {"agree": 0, "disagree": 0, "too_close_to_tell": 1}, "mean_difference": -1.15, "mean_absolute_difference_as_percent_of_the_mean_size": 10.1, "mean_absolute_difference_in_changes_between_members_as_percent_of_their_mean_size": null}, "HSE06, relaxed against r²SCAN": {"on_each_member's_sign": {"agree": 2, "disagree": 0}, "on_each_pair's_order": {"agree": 0, "disagree": 0, "too_close_to_tell": 1}, "mean_difference": -0.45, "mean_absolute_difference_as_percent_of_the_mean_size": 4.0, "mean_absolute_difference_in_changes_between_members_as_percent_of_their_mean_size": null}}}, {"quantity": "the mean over cells of log10 of D at the edge, in cm²/s, at 300 °C", "methods_and_checks": ["Plane-wave PAW DFT, in periodic amorphous cells of about 72 metal atoms that a learned potential quenched and r²SCAN relaxed. r²SCAN found the structures, and the hybrids are single points there. DD-PBE0 has 1/ε∞ of exact exchange, and HISS is a double range-separated hybrid. \"HSE06, relaxed\" is no single point, but has each structure converged again in HSE06. The hybrids ran only at each cell's weightiest sites and saddles, of which there are mostly 10 to 25. The film wasn't annealed about the proton. At −1, H may be H⁻ on metal, or a hydroxyl beside two electrons that metals trap, which in In–Ga–Zn oxides is usually the lower. The methods share their cells, so they can agree on a difference that is only the cells' scatter, and the margin is only about one standard error of a difference. D is the diffusivity of one defect of charge +1 on a cell's network of hops, and the barrier is that of the lowest way across it. D at the edge is for the Fermi level at the conduction edge, if the proton freely becomes the cell's lowest hydride or, where that was searched, its lowest hydroxyl beside two trapped electrons, which are assumed not to move. It counts H's own three modes in each. A hydride can in fact hop, which may raise it by several decades where the (+1/−1) level is in the gap, while a lower form at −1 would lower it. For H⁺ in crystalline In₂O₃, HSE06's diffusivity at 450 °C was 6 times the measured one, within our bar of 30 times, but its activation energy was 44% (0.21 eV) too high, which misses our bar of 25%. In amorphous InGaZnO₄, HSE06's diffusivity (a geometric mean of eight cells) was off from four measured ones by a factor of 12 (from the logarithms' root mean square), within the bar of 30, being about 12 times too low at 100 °C and 19 times too high at 400. Its activation energy was 54% (0.44 eV) over the slope through those four, which misses the bar of 25%, and the other methods' were 46 to 68% over. The search was widened after the first comparison, in which HSE06 had a factor of 14 and 61%. The four are from one study, by way of a later paper's figure, of films rich in H whose ratio we took to be 1:1:1, and don't lie on one line: deuterium's slope up to 200 °C is 0.89 eV, and H's from 300 °C is 1.29. In crystalline ZnO, where we set no bar as measured slopes disagree, HSE06's diffusivity at 300 °C was about 85 times two measured ones, which traps may lower. Models of films' anneals and transistors' drift that were built on like calculations have missed their tests against measurements."], "members": [{"member": "In:Ga:Zn = 1:0:5, cooled at 30 K/ps", "note": "6 cells have it, and the standard error is about 0.4.", "r²SCAN": -11.0, "HSE06": -11.3, "DD-PBE0": -11.4, "HISS": -11.8, "HSE06, relaxed": -11.3}, {"member": "In:Ga:Zn = 0:1:5, cooled at 30 K/ps", "note": "7 cells have it, and the standard error is about 0.6.", "r²SCAN": -11.7, "HSE06": -12.3, "DD-PBE0": -13.4, "HISS": -13.2, "HSE06, relaxed": -12.3}], "agreement": {"margin": 0.82, "all methods": {"on_each_member's_sign": {"agree": 2, "disagree": 0}, "on_each_pair's_order": {"agree": 0, "disagree": 0, "too_close_to_tell": 1}}, "HSE06 against r²SCAN": {"on_each_member's_sign": {"agree": 2, "disagree": 0}, "on_each_pair's_order": {"agree": 0, "disagree": 0, "too_close_to_tell": 1}, "mean_difference": -0.45, "mean_absolute_difference_as_percent_of_the_mean_size": 4.0, "mean_absolute_difference_in_changes_between_members_as_percent_of_their_mean_size": null}, "DD-PBE0 against r²SCAN": {"on_each_member's_sign": {"agree": 2, "disagree": 0}, "on_each_pair's_order": {"agree": 0, "disagree": 0, "too_close_to_tell": 1}, "mean_difference": -1.05, "mean_absolute_difference_as_percent_of_the_mean_size": 9.3, "mean_absolute_difference_in_changes_between_members_as_percent_of_their_mean_size": null}, "HISS against r²SCAN": {"on_each_member's_sign": {"agree": 2, "disagree": 0}, "on_each_pair's_order": {"agree": 0, "disagree": 0, "too_close_to_tell": 1}, "mean_difference": -1.15, "mean_absolute_difference_as_percent_of_the_mean_size": 10.1, "mean_absolute_difference_in_changes_between_members_as_percent_of_their_mean_size": null}, "HSE06, relaxed against r²SCAN": {"on_each_member's_sign": {"agree": 2, "disagree": 0}, "on_each_pair's_order": {"agree": 0, "disagree": 0, "too_close_to_tell": 1}, "mean_difference": -0.45, "mean_absolute_difference_as_percent_of_the_mean_size": 4.0, "mean_absolute_difference_in_changes_between_members_as_percent_of_their_mean_size": null}}}]}